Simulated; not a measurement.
{"formula": "PdAu2", "space_group": "R-3m", "property": "relaxed structure and formation energy", "method": {"name": "r²SCAN", "program": "dft", "known_error": "On alloys and other crystals with few anions or none in our tests, it missed measured formation enthalpies by 0.05 eV per atom and volumes by 1.5% on average. Its competing phases and elements may have used any of our builds. Put on one zero, their energies agreed within 0.13 meV per atom in nine of ten, but about one magnetic run in fifty ended in another state."}, "notes": ["A learned potential took the relaxation's first steps, and DFT finished it. No distortion of lower symmetry was looked for, except any that an order of spins or orbitals brings, so the crystal may be unstable against one.", "The values with spin–orbit coupling rest on a further run, with no atom moved. All the others leave it out.", "The hull is built from a list of measured and predicted phases of these elements, in the same method. Most of those were relaxed by a learned potential and then loosely by DFT, which in a few left the potential's cell as it was.", "In our tests the cohesive energies of 22 transition metals missed by 0.4 eV per atom on average, and a compound carries its elements' errors in proportion.", "The states at the Fermi level are averaged over about 0.1 eV.", "A label such as Pd1 counts that element's sites, in the structure's order.", "The formation energy is relative to fcc Pd (ferromagnetic in r²SCAN, unlike the real metal; the moments lower that metal by about 10 meV per Pd atom) and fcc Au."], "values": {"formation_energy_eV_per_atom": -0.056, "energy_above_hull_meV_per_atom": 48, "cohesive_energy_eV_per_atom": 3.7, "band_gap_eV": 0.0, "states_at_fermi_level_per_eV_per_atom": 0.42, "unenhanced_sommerfeld_coefficient_mJ_per_K2_per_mol_of_atoms": 0.98, "density_g_per_cm3": 16.63, "volume_Å3_per_atom": 16.65, "magnetic_order": "none", "formation_energy_with_spin_orbit_eV_per_atom": -0.062, "band_gap_with_spin_orbit_eV": 0.0, "states_at_fermi_level_with_spin_orbit_per_eV_per_atom": 0.43, "dimensions_of_bonding": 3, "is_polar": false, "nearest_neighbours_Å": {"Pd–Au": 2.82}, "neighbours": {"Pd1": "6 Au at 2.83 Å and 6 Pd at 2.87 Å [cuboctahedron]", "Pd2": "6 Au at 2.82 Å and 6 Pd at 2.87 Å [cuboctahedron]", "Au1": "3 Pd at 2.82 Å and 9 Au (6 at 2.87 and 3 at 2.94 Å) [cuboctahedron]", "Au2": "3 Pd at 2.83 Å and 9 Au (6 at 2.87 and 3 at 2.94 Å) [anticuboctahedron]"}, "lowest_mixture_of_other_formulas": [{"formula": "Pd4Au7", "space_group": "P-1", "share_of_atoms": 0.667, "formation_energy_eV_per_atom": -0.107, "structure_is_by_analogy": true}, {"formula": "Pd3Au8", "space_group": "C2/m", "share_of_atoms": 0.333, "formation_energy_eV_per_atom": -0.099, "structure_is_from": "Alexandria"}], "energy_above_that_mixture_meV_per_atom": 48}, "structure": {"cell": {"a": 2.87, "c": 42.017}, "sites": [["Pd", "3a", 0, 0, 0], ["Pd", "3b", 0, 0, 0.5], ["Au", "6c", 0, 0, 0.1124], ["Au", "6c", 0, 0, 0.2788]], "relaxed_in": "r²SCAN", "before_relaxation": {"source": "a calculated one from the Alexandria database", "space_group": "R-3m", "cell": {"a": 2.893, "c": 42.564}, "sites": [["Pd", "3a", 0, 0, 0], ["Pd", "3b", 0, 0, 0.5], ["Au", "6c", 0, 0, 0.1124], ["Au", "6c", 0, 0, 0.2788]]}}, "notes_on_the_results": {"notes": ["Another structure of this formula, one from Alexandria in space group C2/m, lies 42 meV per atom below the crystal. That structure has a formation energy of −0.098 eV per atom and 16.6 Å³ per atom, and is listed with 6 atoms in its primitive cell. On its own mesh of k-points, that structure's gap is zero in r²SCAN.", "No lower state came from starting with parallel or opposed spins."]}, "run_times": {"relaxation_and_ground_state": ["The learned potential PET-MAD, first guess at the structure, which DFT may not use (6 atoms): 9 s on 4 vCPUs (AMD EPYC).", "r²SCAN single point, 9 runs (6 atoms): from 4 s (361 k-points, light settings) to 9 s (1,600 k-points, light settings) on 4 vCPUs, summing to 52 s.", "r²SCAN single point, 3 runs (spin-polarised, light settings): from 10 s (12 atoms, 200 k-points) to 5.9 min (24 atoms, 400 k-points) on 16 vCPUs (Intel Xeon), summing to 6.4 min.", "r²SCAN relaxation (6 atoms, 400 k-points, 5 steps): 15 s on 4 vCPUs (Intel Xeon).", "r²SCAN single point with band energies (6 atoms, 484 k-points, bands at 254 k-points): 9 s on 4 vCPUs (AMD EPYC).", "r²SCAN single point with density of states (6 atoms, 200 k-points, 1,600-point k-mesh for the density of states): 7 s on 4 vCPUs (AMD EPYC).", "r²SCAN+SOC single point with density of states (6 atoms, 200 k-points, 1,600-point k-mesh for the density of states): 10 s on 16 vCPUs (AMD EPYC).", "Together these used 1.9 vCPU-hours."]}}